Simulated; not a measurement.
{"formula": "C13H20Br2O5", "space_group": "P1", "property": "orbital make-up of the electronic states", "method": {"name": "r²SCAN+rVV10, with Löwdin's projections of the states", "program": "our DFT code", "known_error": "In our tests on 61 crystals, our DFT code and VASP agreed within 0.05 eV on a centre and 1 point on a share nine times in ten, but another choice of orbitals often changes a share by 10 to 60% of itself, and typically moves a centre by 0.1 eV, or by 0.3 for an early metal's d and 0.7 for a metal's p."}, "notes": ["Our DFT code projects the states on free atoms' orbitals, made orthogonal by Löwdin's method, and our own script averages over energy, so counts and shares are approximate.", "A shell's centre is the mean energy of the middle 80% of its filled states, over all its element's atoms, and its marks are the means around their 10% and 90% points. Its count includes its share of the bonds, so a formally empty shell has one too.", "What a shell has below the lowest energy that is counted, as in the 2s bands of N, O and F, is left out, so its count can be short.", "Energies are from the valence-band top, and states are counted down to −12 eV. A shell may have gaps between its marks, so its centre is a mean and needn't be a level. Weight in a distant band can pull a mark far out, and the centre too.", "The shares of the highest filled and the lowest empty state are means over any states that are degenerate with them. Those within 0.3 eV can differ, since a flatter band nearby can outweigh that state.", "The rest of the states lies in shells that aren't named, such as most elements' outer s, or in no orbital, as between the atoms.", "These states are calculated without spin–orbit coupling, which would split Br 4p.", "The remaining notes are on the crystal's structure and ground state.", "In a crystal of molecules, the gap in r²SCAN+rVV10 was typically 35 to 45% narrower than by G₀W₀ in our tests."], "structure": {"cell": {"a": 5.49, "b": 8.333, "c": 9.127, "alpha": 64.89, "beta": 89.79, "gamma": 89.54}, "sites": [["C", "1a", 0, 0, 0], ["C", "1a", 0.0054, 0.2326, 0.7358], ["C", "1a", 0.1267, 0.9643, 0.1591], ["C", "1a", 0.1687, 0.088, 0.8534], ["C", "1a", 0.4711, 0.8524, 0.6124], ["C", "1a", 0.6274, 0.41, 0.1172], ["C", "1a", 0.6712, 0.774, 0.7333], ["C", "1a", 0.7527, 0.338, 0.2829], ["C", "1a", 0.7879, 0.5141, 0.9697], ["C", "1a", 0.8478, 0.291, 0.8435], ["C", "1a", 0.9333, 0.1867, 0.3217], ["C", "1a", 0.9681, 0.9062, 0.3096], ["C", "1a", 0.9634, 0.4193, 0.9019], ["H", "1a", -0.0042, 0.1381, 0.4476], ["H", "1a", 0.0528, 0.5242, 0.7988], ["H", "1a", 0.0833, 0.8616, 0.4178], ["H", "1a", 0.0944, 0.2302, 0.2441], ["H", "1a", 0.1094, 0.3542, 0.9883], ["H", "1a", 0.23, 0.9958, 0.8051], ["H", "1a", 0.2397, 0.0757, 0.1472], ["H", "1a", 0.3274, 0.1447, 0.8856], ["H", "1a", 0.2929, 0.8124, 0.6685], ["H", "1a", 0.4872, 0.996, 0.5535], ["H", "1a", 0.4914, 0.8035, 0.5191], ["H", "1a", 0.494, 0.5082, 0.1173], ["H", "1a", 0.5977, 0.1814, 0.1117], ["H", "1a", 0.6063, 0.2951, 0.373], ["H", "1a", 0.673, 0.3439, 0.7857], ["H", "1a", 0.8466, 0.4463, 0.2966], ["H", "1a", 0.8505, 0.7968, 0.3199], ["H", "1a", 0.8877, 0.1801, 0.671], ["H", "1a", 0.8927, 0.6108, 0.9948], ["H", "1a", 0.9221, 0.8772, 0.0054], ["O", "1a", 0.4874, 0.2797, 0.0956], ["O", "1a", 0.6111, 0.612, 0.8435], ["O", "1a", 0.7973, 0.1208, 0.9738], ["O", "1a", 0.8126, 0.0458, 0.3016], ["O", "1a", 0.8643, 0.8448, 0.7321], ["Br", "1a", 0.1874, 0.4214, 0.5648], ["Br", "1a", 0.365, 0.7719, 0.1941]], "relaxed_in": "r²SCAN+rVV10", "starting_structure": "a measured one from the Crystallography Open Database"}, "values": {"filled_shells": {"C 2p": {"electrons_per_atom": 2.7, "centre_eV": -4.84, "lower_mark_eV": -8.4, "upper_mark_eV": -1.9}, "H 1s": {"electrons_per_atom": 0.7, "centre_eV": -4.82, "lower_mark_eV": -9.2, "upper_mark_eV": -1.8}, "O 2p": {"electrons_per_atom": 4.5, "centre_eV": -3.42, "lower_mark_eV": -7.8, "upper_mark_eV": -0.5}, "Br 4p": {"electrons_per_atom": 5.1, "centre_eV": -1.75, "lower_mark_eV": -4.6, "upper_mark_eV": -0.8}}, "shares_within_0.3_eV_of_the_valence_band_top_percent": {"O 2p": 63, "C 2p": 19, "H 1s": 11, "Br 4p": 5, "the rest": 2}, "shares_within_0.3_eV_of_the_conduction_band_bottom_percent": {"C 2p": 40, "Br 4p": 29, "H 1s": 6, "O 2p": 4, "the rest": 22}, "shares_of_the_highest_filled_state_percent": {"O 2p": 61, "C 2p": 19, "H 1s": 10, "Br 4p": 8, "the rest": 2}, "shares_of_the_lowest_empty_state_percent": {"C 2p": 40, "Br 4p": 28, "H 1s": 6, "O 2p": 4, "the rest": 22}}, "ground_state": {"method": "r²SCAN+rVV10", "program": "our DFT code", "energy_above_hull_meV_per_atom": 200, "magnetic_order": "none"}, "notes_on_the_results": {"notes": ["The remaining notes are on the crystal's structure and ground state.", "Its volume ends 5% smaller than in the measured structure from which it began. The calculation leaves out thermal and zero-point expansion."]}, "run_times": {"this_property": ["Our DFT code, r²SCAN+rVV10 single point with density of states (40 atoms, 60 k-points, 560-point k-mesh for the density of states): 2.5 min on 16 vCPUs (AMD EPYC)."]}}